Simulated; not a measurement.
{"property": "formation energy and charge levels of a defect in a 2D semiconductor or insulator", "host": "monolayer MoSe₂ (2H)", "formula": "MoSe2", "defect": "a vacancy on a site of Se beside a vacancy on a site of Se in the same plane of atoms", "symbol": "v_Se–v_Se", "series": ["Atoms on a site of Se, beside a vacancy on a site of Se in the same plane of atoms, in monolayer MoSe₂, with what is put in changing", "Monolayers with a vacancy on the site of an anion beside a vacancy on the site of an anion in the same plane of atoms, with the host changing"], "method": "Plane-wave PAW DFT in our DFT code, on a free-standing monolayer that repeats only in its plane, with no symmetry and no vibrations. r²SCAN+rVV10 made 78 rough relaxations in a cell of 48 sites at one k-point, from different sites, remade bonds, random moves and net spins, and from the lowest neutral shapes among 120 relaxations in the learned potential PET-MAD and in another. r²SCAN+rVV10 relaxed the lowest few at each charge in the main cell of 108 sites at Γ, and HSE06, which has no dispersion here, relaxed the lowest few of those, and each charge's shape at the next. r²SCAN+rVV10 also tried HSE06's lowest. rev-vdW-DF2 relaxed only r²SCAN+rVV10's lowest, or failing that HSE06's. Each of these three functionals has its own lattice, which is held. Forces were brought under 0.025 eV/Å. The charges from −2 to +2 were tried. The screened hybrid is a single point on HSE06's structure. It is r²SCAN with a share of exact exchange that follows the sheet's calculated screening, from 6% at short range to 100% at long range. Spin–orbit coupling is only in the values that name it, which are single points with any moment along the normal. Each listed charge's lowest state in the main cell was tested by our DFT code's search for lower electronic states. A charged cell is corrected to a lone defect by our own form of the dielectric-slab correction (after Komsa and others, Phys. Rev. X 4, 031044), with r²SCAN+rVV10's static polarisabilities and the far atoms' potentials.", "lab_check_and_known_error": "This kind missed its lab check for levels, sites and ionisation energies, and passed it for the type of doping. The levels were measured by tunnelling in Mo and W dichalcogenides on substrates, while these sheets are free, and are themselves uncertain by 0.1 to 0.35 eV. With spin–orbit shifts added, HSE06's one-electron levels missed 21 measured depths by 0.30 eV on average (14% of the gap, against a mark of 10%), mostly by being shallower, and ordered 87% of clearly different pairs rightly. Its charge transition levels missed 12 by 0.29 eV (15%), the screened hybrid's by 0.27 (14%), and both ordered only 55% rightly. HSE06 had the measured type of doping in 24 of 26 cases, and the site, shape or spin in 10 of 14, some of them measured on thicker crystals, and two hosts' ionisation energies missed by 3% on average. Before doubtful measurements were set aside those were 25 of 29, 10 of 15 and, for three hosts, 6%. No formation energy was checked against a measurement. In r²SCAN+rVV10, and mostly in Mo and W dichalcogenides, a cell about twice as large moved formation energies and levels by 0.02 eV on average (under 1% of the mean energy or gap), though a shallow carrier's can move by 0.2. In that functional VASP repeated 49 formation energies to 0.02 eV on average (0.7% of their mean size), and 99 levels to under 0.01 eV (0.3% of the gap). In 59 cases from across this kind, a search with three times the starts found an HSE06 state that was over 0.1 eV lower (4% of a typical gap) at 10 of 195 charges, by up to 0.85 eV, though at none in a Mo or W dichalcogenide.", "definitions": "A defect counts as named while its guests stay near their sites and no other atom leaves its own by most of a bond. Other defects of the same atoms, such as swaps, weren't searched in full. Charge transition levels are thermodynamic, between the lowest shapes and spins found at each charge, and include the weakly screened energy of charging a sheet in vacuum. Of the band gaps, only the screened hybrid's and G₀W₀'s have that energy too, so a level just beyond another method's edge (a negative depth) can be inside a free sheet's gap. The screened hybrid's depths can be a few tenths of an eV too large, as its gap is mostly wider than G₀W₀'s and lacks spin–orbit coupling. A substrate or a dielectric would narrow the gap, and make donors and acceptors shallower. A carrier spreads over the cell if its mean weight on the outer half of the atoms is over 60% of that on all. A charge that is only such a carrier isn't counted, and a method that doesn't hold a charge has no value for its levels. A defect that is positive at mid-gap acts as a donor, and one that is negative as an acceptor, while a neutral one may still be a deep trap. There two charges are given where a level lies within 0.1 eV, and a neutral defect's spread carrier counts as given up. The screening length is 2π times the in-plane polarisability. One-electron levels are Kohn–Sham eigenvalues above that method's valence band, aligned by the far atoms with no charge correction. They're among the ten bands on either side of the last filled one, less those that spread over the cell. Without spin or spin–orbit coupling each holds two electrons. HSE06's solid reservoirs have r²SCAN+rVV10's cells, which are scaled to its own minimum unless they hold layers, chains or molecules. In a limit that is rich in one of the host's elements, the monolayer sets the other's, and no further compound is considered. A method in which the monolayer is unstable against its elements has no such limits. Heights count from the bent sheet, and nearest atoms are in Å from the defect's middle, with z along the normal. Moments are Hirshfeld's. A small v is a vacancy.", "notes": ["v_Se–v_Se(-2) has another spin within 0.05 eV in HSE06, so its spin is undecided.", "In HSE06 the level to the charge +2 lies well inside the valence band, and isn't listed.", "In the screened hybrid the charge +1 is stable over less than 0.15 eV, which is within the method's error."], "host_values": {"lattice_constants_Å": {"HSE06": [3.281], "r²SCAN+rVV10": [3.304], "rev-vdW-DF2": [3.304]}, "bonds_in_HSE06_Å": {"Mo–Se": [2.51]}, "band_gap_eV": {"HSE06": 1.98, "screened hybrid": 2.44, "r²SCAN+rVV10": 1.57, "rev-vdW-DF2": 1.49, "r²SCAN+rVV10 with spin–orbit coupling": 1.46, "G₀W₀ from r²SCAN, on HSE06's structure": 2.18}, "valence_band_from_the_vacuum_eV": {"HSE06": -5.72, "screened hybrid": -5.99, "r²SCAN+rVV10": -5.58, "rev-vdW-DF2": -5.53, "r²SCAN+rVV10 with spin–orbit coupling": -5.48}, "static_screening_length_in_r²SCAN+rVV10_Å": 49.5, "carriers_trapped_by_the_perfect_sheet": {"about": "In the same cells and methods, the sheet with no defect was searched for a pair of holes or of electrons that traps itself, from joined atoms and broken bonds, and in HSE06 for a single carrier, from a few distortions. A positive depth means that they are lower trapped than in the band, and a negative one that the state is metastable. No barrier to trapping was calculated, and none of this was checked against a measurement.", "states": [{"carriers": "an electron", "structure_in_HSE06": "No bond is made or broken. The largest moment is 0.53 μB, on Mo.", "transition": "(0/-1)", "below_the_conduction_band_eV": {"HSE06": -0.29, "screened hybrid": -0.07}}]}, "formation_energy_eV_per_formula_unit": {"HSE06": -2.31, "r²SCAN+rVV10": -2.05, "rev-vdW-DF2": -1.85}}, "formation_energy_when_neutral_eV": {"from solid Se (P3_121)": {"HSE06": 5.65, "r²SCAN+rVV10": 5.63, "rev-vdW-DF2": 5.24}, "Mo-rich": {"HSE06": 3.34, "r²SCAN+rVV10": 3.58, "rev-vdW-DF2": 3.39}, "Se-rich": {"HSE06": 5.65, "r²SCAN+rVV10": 5.63, "rev-vdW-DF2": 5.24}}, "energy_to_part_it_into_its_two_neutral_defects_eV": {"HSE06": 0.08, "r²SCAN+rVV10": 0.11, "rev-vdW-DF2": 0.09}, "charge_with_the_Fermi_level_at_mid_gap": {"HSE06": "0", "screened hybrid": "0", "r²SCAN+rVV10": "0", "rev-vdW-DF2": "0"}, "charges_stable_within_the_gap": {"HSE06": [0, -1], "screened hybrid": [1, 0, -1]}, "charge_transition_levels": [{"transition": "(+1/0)", "from_the_vacuum_eV": {"HSE06": -5.95, "screened hybrid": -5.96}, "above_the_valence_band_eV": {"HSE06": -0.23, "screened hybrid": 0.02}, "below_the_conduction_band_eV": {"HSE06": 2.21, "screened hybrid": 2.41}}, {"transition": "(0/-1)", "from_the_vacuum_eV": {"HSE06": -4.39, "screened hybrid": -4.38, "r²SCAN+rVV10": -4.39, "rev-vdW-DF2": -4.32, "r²SCAN+rVV10 with spin–orbit coupling": -4.38}, "above_the_valence_band_eV": {"HSE06": 1.33, "screened hybrid": 1.61, "r²SCAN+rVV10": 1.19, "rev-vdW-DF2": 1.22, "r²SCAN+rVV10 with spin–orbit coupling": 1.1}, "below_the_conduction_band_eV": {"HSE06": 0.65, "screened hybrid": 0.83, "r²SCAN+rVV10": 0.38, "rev-vdW-DF2": 0.28, "r²SCAN+rVV10 with spin–orbit coupling": 0.37}}, {"transition": "(-1/-2)", "from_the_vacuum_eV": {"HSE06": -3.52, "screened hybrid": -3.51, "r²SCAN+rVV10": -3.53, "rev-vdW-DF2": -3.48, "r²SCAN+rVV10 with spin–orbit coupling": -3.52}, "above_the_valence_band_eV": {"HSE06": 2.2, "screened hybrid": 2.48, "r²SCAN+rVV10": 2.05, "rev-vdW-DF2": 2.06, "r²SCAN+rVV10 with spin–orbit coupling": 1.96}, "below_the_conduction_band_eV": {"HSE06": -0.23, "screened hybrid": -0.04, "r²SCAN+rVV10": -0.48, "rev-vdW-DF2": -0.56, "r²SCAN+rVV10 with spin–orbit coupling": -0.49}, "notes_on_the_results": {"caution": ["In HSE06 and the screened hybrid the perfect sheet's own level for trapped electrons is deeper than this one or within 0.2 eV of it, so in this step the defect holds them little better, if at all."]}}], "agreement_of_the_methods": "HSE06, r²SCAN+rVV10 and rev-vdW-DF2 agree on the sign of the formation energy from the elements, and span 0.41 eV, or 7% of the largest. HSE06, screened hybrid, r²SCAN+rVV10 and rev-vdW-DF2 agree on its charge at mid-gap. From the vacuum, the 2 functionals' (+1/0) levels span 0.01 eV, or 1% of HSE06's gap. From the vacuum, the 4 functionals' (0/-1) levels span 0.07 eV, or 4% of HSE06's gap. From the vacuum, the 4 functionals' (-1/-2) levels span 0.05 eV, or 3% of HSE06's gap.", "states": [{"charge": 1, "method": "HSE06", "net_spin_μB": 1, "structure": "A site of Se is empty, and around it Mo–Mo is 3.07, 3.13 and 3.25 Å, against 3.28 Å in the perfect sheet. A site of Se is empty, and around it Mo–Mo is 3.07, 3.13 and 3.24 Å, against 3.28 Å in the perfect sheet. The two sites are 3.28 Å apart, in one plane of atoms. The sheet bends by 0.1 Å across the cell.", "largest_moments_μB": ["Mo -0.27", "Mo 0.23", "Mo 0.23", "Mo 0.21", "Mo 0.20", "Mo 0.14"], "one_electron_levels_in_the_gap_eV": {"HSE06": ["1.18: up, empty, 72% on Mo, 28% on Se", "1.24: up, empty, 73% on Mo, 27% on Se", "1.64: up, empty, 72% on Mo, 28% on Se", "1.69: up, empty, 77% on Mo, 23% on Se", "0.28: down, empty, 70% on Mo, 30% on Se", "1.37: down, empty, 74% on Mo, 26% on Se", "1.41: down, empty, 72% on Mo, 28% on Se", "1.74: down, empty, 73% on Mo, 26% on Se"]}, "charge_correction_eV": 0.71, "nearest_atoms": ["Mo -2.40 2.36 -0.15", "Mo 0.84 -3.26 -0.15", "Mo 2.35 -0.52 -0.23", "Mo 0.73 2.30 -0.23", "Mo -0.71 -0.41 -0.25", "Se 2.12 1.23 1.51", "Se -2.21 -1.27 1.51", "Se 3.95 -1.40 1.52", "Se 0.76 4.12 1.52", "Se -3.97 1.44 1.57", "Se -0.74 -4.16 1.58", "Se -2.41 4.19 1.55", "Se 2.43 -4.18 1.56", "Se 0.80 -1.46 -1.89", "Se -0.87 1.42 -1.89"], "next_states_found": [{"higher_by_eV": {"HSE06": 0.12}, "net_spin_μB": 1, "structure": "One Se lies 0.09 Å beyond the sheet's outer plane of atoms, in a hollow, with 3 Mo at 2.49 (×2) and 2.70 Å. A site of Se is empty, and around it Mo–Mo is 2.90, 3.08 and 3.26 Å, against 3.28 Å in the perfect sheet. A site of Se is empty, and around it Mo–Mo is 3.24 and 3.38 (×2) Å, against 3.28 Å in the perfect sheet. A site of Se is empty, and around it Mo–Mo is 2.90, 3.08 and 3.27 Å, against 3.28 Å in the perfect sheet. Of the host's atoms, these have drawn together: Mo–Mo from 3.28 to 2.90 Å (×2). The sheet bends by 0.2 Å across the cell."}]}, {"charge": 0, "method": "HSE06", "net_spin_μB": 0, "structure": "A site of Se is empty, and around it Mo–Mo is 3.03, 3.07 and 3.20 Å, against 3.28 Å in the perfect sheet. A site of Se is empty, and around it Mo–Mo is 3.03, 3.07 and 3.20 Å, against 3.28 Å in the perfect sheet. The two sites are 3.28 Å apart, in one plane of atoms. The sheet bends by 0.2 Å across the cell.", "one_electron_levels_in_the_gap_eV": {"HSE06": ["1.41: empty, 73% on Mo, 27% on Se", "1.46: empty, 72% on Mo, 28% on Se", "1.79: empty, 72% on Mo, 28% on Se"], "r²SCAN+rVV10 with spin–orbit coupling": ["0.92 (×2): empty", "0.96 (×2): empty", "1.25 (×2): empty", "1.36 (×2): empty"]}, "nearest_atoms": ["Mo 0.83 -3.21 -0.17", "Mo -2.37 2.33 -0.17", "Mo 2.32 -0.53 -0.23", "Mo 0.71 2.27 -0.23", "Mo -0.71 -0.41 -0.29", "Se 2.15 1.24 1.50", "Se -2.19 -1.27 1.50", "Se 3.93 -1.40 1.51", "Se 0.75 4.10 1.51", "Se -3.95 1.43 1.56", "Se -0.73 -4.14 1.56", "Se 2.41 -4.16 1.54", "Se -2.39 4.17 1.54", "Se 0.79 -1.45 -1.94", "Se -0.86 1.41 -1.94"]}, {"charge": -1, "method": "HSE06", "net_spin_μB": 1, "structure": "A site of Se is empty, and around it Mo–Mo is 2.96, 3.10 and 3.27 Å, against 3.28 Å in the perfect sheet. A site of Se is empty, and around it Mo–Mo is 2.96, 3.10 and 3.27 Å, against 3.28 Å in the perfect sheet. The two sites are 3.28 Å apart, in one plane of atoms. The sheet bends by 0.2 Å across the cell.", "largest_moments_μB": ["Mo 0.58", "Mo 0.57", "Mo 0.45", "Mo -0.28", "Mo -0.28", "Mo -0.07", "Mo -0.07"], "one_electron_levels_in_the_gap_eV": {"HSE06": ["0.62: up, filled, 71% on Mo, 29% on Se", "1.62: up, empty, 75% on Mo, 25% on Se", "1.92: up, empty, 75% on Mo, 25% on Se", "0.07: down, filled, 72% on Mo, 28% on Se", "1.77 (×2): down, empty, 71% on Mo, 29% on Se"], "r²SCAN+rVV10 with spin–orbit coupling": ["0.01: filled", "0.64: filled", "1.15: empty", "1.22: empty", "1.28: empty", "1.40: empty"]}, "charge_correction_eV": 0.72, "nearest_atoms": ["Mo 2.33 -0.54 -0.25", "Mo 0.70 2.29 -0.25", "Mo 0.87 -3.27 -0.21", "Mo -2.40 2.39 -0.21", "Mo -0.63 -0.36 -0.28", "Se 2.10 1.21 1.50", "Se -2.16 -1.25 1.48", "Se 0.73 4.11 1.50", "Se 3.92 -1.42 1.50", "Se -3.95 1.45 1.55", "Se -0.71 -4.15 1.55", "Se 2.43 -4.17 1.53", "Se -2.40 4.19 1.53", "Se 0.80 -1.48 -1.94", "Se -0.88 1.43 -1.94"]}, {"charge": -2, "method": "HSE06", "net_spin_μB": 2, "structure": "A site of Se is empty, and around it Mo–Mo is 2.95, 3.22 and 3.28 Å, against 3.28 Å in the perfect sheet. A site of Se is empty, and around it Mo–Mo is 2.95, 3.22 and 3.28 Å, against 3.28 Å in the perfect sheet. The two sites are 3.28 Å apart, in one plane of atoms. The sheet bends by 0.2 Å across the cell.", "largest_moments_μB": ["Mo 0.75", "Mo 0.75", "Mo 0.23", "Mo 0.23", "Mo 0.14", "Mo -0.09", "Mo -0.09"], "one_electron_levels_in_the_gap_eV": {"HSE06": ["0.71: up, filled, 73% on Mo, 27% on Se", "0.83: up, filled, 73% on Mo, 27% on Se", "0.10: down, filled, 76% on Mo, 24% on Se", "0.14: down, filled, 78% on Mo, 22% on Se", "0.40: down, filled, 73% on Mo, 27% on Se", "1.94: down, empty, 73% on Mo, 27% on Se"], "r²SCAN+rVV10 with spin–orbit coupling": ["0.10 (×2): filled", "0.28: filled", "0.76: filled", "0.85: filled", "1.43: empty"]}, "charge_correction_eV": 2.89, "nearest_atoms": ["Mo -0.62 -0.36 -0.25", "Mo 2.33 -0.45 -0.28", "Mo 0.78 2.24 -0.28", "Mo 0.83 -3.29 -0.22", "Mo -2.44 2.37 -0.22", "Se 2.15 1.24 1.52", "Se -2.16 -1.25 1.50", "Se 3.91 -1.39 1.47", "Se 0.75 4.08 1.47", "Se -3.96 1.44 1.56", "Se -0.73 -4.15 1.56", "Se -2.41 4.18 1.52", "Se 2.42 -4.17 1.52", "Se 0.80 -1.46 -1.93", "Se -0.87 1.43 -1.93"], "next_states_found": [{"higher_by_eV": {"HSE06": 0.01}, "net_spin_μB": 0, "structure": "A site of Se is empty, and around it Mo–Mo is 3.00 and 3.25 (×2) Å, against 3.28 Å in the perfect sheet. A site of Se is empty, and around it Mo–Mo is 3.00, 3.24 and 3.26 Å, against 3.28 Å in the perfect sheet. The two sites are 3.28 Å apart, in one plane of atoms. The sheet bends by 0.2 Å across the cell. Its moments are opposed (a broken-symmetry state), so this isn't a true gap between multiplets."}, {"higher_by_eV": {"HSE06": 0.09}, "net_spin_μB": 0, "structure": "A site of Se is empty, and around it Mo–Mo is 2.83, 2.94 and 3.31 Å, against 3.28 Å in the perfect sheet. A site of Se is empty, and around it Mo–Mo is 2.83, 2.94 and 3.31 Å, against 3.28 Å in the perfect sheet. The two sites are 3.28 Å apart, in one plane of atoms. Of the host's atoms, these have drawn together: Mo–Mo from 3.28 to 2.83 Å (×2). The sheet bends by 0.2 Å across the cell."}]}], "run_times": ["r²SCAN+rVV10 single point in our DFT code (48 atoms): 16 s on 4 vCPUs (AMD EPYC).", "r²SCAN+rVV10 rough relaxations of the search, up to eight in turn, in our DFT code, 19 runs (46 atoms): 26 to 1,760 s each on 4 vCPUs (AMD EPYC, Intel Xeon).", "relaxations with a learned potential, and not DFT (46 atoms): 8 s on one shared H100.", "relaxations with the learned potential PET-MAD, and not DFT (46 atoms): 108 s on 16 vCPUs (AMD EPYC).", "r²SCAN+rVV10 single point in our DFT code, 6 runs (106 to 108 atoms): 37 to 97 s each on 16 vCPUs (AMD EPYC).", "r²SCAN+rVV10 relaxation in our DFT code, 13 runs (106 atoms): 57 to 533 s each on 16 vCPUs (AMD EPYC, AMD EPYC 9755, Intel Xeon).", "HSE06 single point in our DFT code (108 atoms): 18 s on one H200.", "HSE06 relaxation in our DFT code, 4 runs (106 atoms): 176 to 1,988 s each on 16 vCPUs (AMD EPYC, Intel Xeon).", "HSE06 relaxation in our DFT code, 3 runs (106 atoms): 12 to 51 s each on one H100.", "HSE06 relaxation in our DFT code, 4 runs (106 atoms): 12 to 24 s each on one H200.", "HSE06 search for a lower electronic state in our DFT code (106 atoms): 2,732 s on 32 vCPUs (Intel Xeon).", "r²SCAN+rVV10 search for a lower electronic state in our DFT code, 5 runs (106 atoms): 210 to 692 s each on 16 vCPUs (AMD EPYC, Intel Xeon).", "screened hybrid single point in our DFT code (108 atoms): 23 s on one H200.", "screened hybrid single point with a search for a lower electronic state in our DFT code (106 atoms): 1,384 s on 32 vCPUs (AMD EPYC).", "rev-vdW-DF2 single point in our DFT code (108 atoms): 30 s on 16 vCPUs (AMD EPYC).", "rev-vdW-DF2 relaxation with a search for a lower electronic state in our DFT code, 5 runs (106 atoms): 62 to 452 s each on 16 vCPUs (AMD EPYC, Intel Xeon).", "r²SCAN+rVV10 spin–orbit single point in our DFT code (108 atoms): 14 s on one H200.", "r²SCAN+rVV10 spin–orbit single point with a search for a lower electronic state in our DFT code (106 atoms): 244 s on 32 vCPUs (Intel Xeon).", "HSE06 search for a lower electronic state in our DFT code, 2 runs (106 atoms): 54 to 218 s each on one H100.", "screened hybrid single point with a search for a lower electronic state in our DFT code (106 atoms): 138 s on one H100.", "HSE06 search for a lower electronic state in our DFT code, 3 runs (106 atoms): 41 to 64 s each on one H200.", "screened hybrid single point with a search for a lower electronic state in our DFT code, 3 runs (106 atoms): 37 to 112 s each on one H200.", "r²SCAN+rVV10 spin–orbit single point with a search for a lower electronic state in our DFT code, 3 runs (106 atoms): 19 to 48 s each on one H200.", "HSE06 search for a lower electronic state in our DFT code, in which at least one calculation stopped for want of memory (106 atoms): 10,663 s on 16 vCPUs (Intel Xeon)."]}